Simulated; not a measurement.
{"formula": "KPbGeBr5", "space_group": "C2/c", "property": "orbital make-up of the electronic states", "method": {"name": "r²SCAN+rVV10, with Löwdin's projections of the states", "program": "our DFT code", "known_error": "In our tests on 61 crystals, our DFT code and VASP agreed within 0.05 eV on a centre and 1 point on a share nine times in ten, but another choice of orbitals often changes a share by 10 to 60% of itself, and typically moves a centre by 0.1 eV, or by 0.3 for an early metal's d and 0.7 for a metal's p."}, "notes": ["Our DFT code projects the states on free atoms' orbitals, made orthogonal by Löwdin's method, and our own script averages over energy, so counts and shares are approximate.", "A shell's centre is the mean energy of the middle 80% of its filled states, over all its element's atoms, and its marks are the means around their 10% and 90% points. Its count includes its share of the bonds, so a formally empty shell has one too.", "Energies are from the valence-band top, and states are counted down to −17 eV. A shell may have gaps between its marks, so its centre is a mean and needn't be a level. Weight in a distant band can pull a mark far out, and the centre too.", "The shares of the highest filled and the lowest empty state are means over any states that are degenerate with them. Those within 0.3 eV can differ, since a flatter band nearby can outweigh that state.", "The rest of the states lies in shells that aren't named, such as most elements' outer s, or in no orbital, as between the atoms. Most metals' empty p shells aren't projected on, so their neighbours' counts and shares take in part of that weight.", "These states are calculated without spin–orbit coupling, which would split Br 4p and Pb 6p.", "The remaining notes are on the crystal's structure and ground state.", "Without spin–orbit coupling, the gap in r²SCAN+rVV10 of a halide of Tl or Pb is typically about 10% too narrow.", "With spin–orbit coupling a gap in r²SCAN+rVV10 is usually too narrow, so it needn't be nearer the real one than the gap without."], "structure": {"cell": {"a": 10.559, "b": 11.395, "c": 10.231, "beta": 113.11}, "sites": [["K", "4e", 0, 0.089, 0.25], ["Pb", "4c", 0.25, 0.25, 0], ["Ge", "4e", 0, 0.4923, 0.25], ["Br", "4e", 0, 0.8061, 0.25], ["Br", "8f", 0.0103, 0.3386, 0.0749], ["Br", "8f", 0.2132, 0.0069, 0.0975]], "relaxed_in": "r²SCAN+rVV10", "starting_structure": "a calculated one from the Alexandria database"}, "values": {"filled_shells": {"K 3p": {"electrons_per_atom": 6.0, "centre_eV": -12.65, "lower_mark_eV": -12.7, "upper_mark_eV": -12.6}, "Pb 6s": {"electrons_per_atom": 2.0, "centre_eV": -6.69, "lower_mark_eV": -8.3, "upper_mark_eV": -0.9}, "Pb 6p": {"electrons_per_atom": 1.4, "centre_eV": null, "lower_mark_eV": null, "upper_mark_eV": -1.7}, "Ge 4s": {"electrons_per_atom": 1.9, "centre_eV": -6.0, "lower_mark_eV": -9.4, "upper_mark_eV": -0.3}, "Ge 4p": {"electrons_per_atom": 1.7, "centre_eV": null, "lower_mark_eV": null, "upper_mark_eV": -1.2}, "Br 4p": {"electrons_per_atom": 5.4, "centre_eV": -1.9, "lower_mark_eV": -3.7, "upper_mark_eV": -0.7}}, "shares_within_0.3_eV_of_the_valence_band_top_percent": {"Br 4p": 75, "Ge 4s": 13, "Pb 6s": 6, "Ge 4p": 4, "the rest": 1}, "shares_within_0.3_eV_of_the_conduction_band_bottom_percent": {"Pb 6p": 42, "Ge 4p": 33, "Br 4p": 12, "Ge 4s": 1, "the rest": 13}, "shares_of_the_highest_filled_state_percent": {"Br 4p": 76, "Pb 6s": 13, "Ge 4s": 7, "Ge 4p": 3, "the rest": 1}, "shares_of_the_lowest_empty_state_percent": {"Pb 6p": 37, "Ge 4p": 37, "Br 4p": 12, "Ge 4s": 1, "the rest": 13}}, "ground_state": {"method": "r²SCAN+rVV10", "program": "our DFT code", "energy_above_hull_meV_per_atom": 66, "magnetic_order": "none"}, "notes_on_the_results": {"notes": ["Part of Pb 6p lies far down, among the s bands, which pull its lower mark down to −14.1 eV, and can pull its centre too, which comes out at −4.07 eV, so neither is given as a value.", "Part of Ge 4p lies far down, among the s bands, which pull its lower mark down to −13.3 eV, and can pull its centre too, which comes out at −3.87 eV, so neither is given as a value.", "The highest energy at which K 3p holds most of the states is −12.61 eV, and the next band begins 4.65 eV above that."]}, "run_times": {"this_property": ["Our DFT code, r²SCAN+rVV10 single point with density of states (16 atoms, 48 k-points, 384-point k-mesh for the density of states): 76 s on 16 vCPUs (Intel Xeon)."]}}